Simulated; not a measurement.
{"formula": "PbPtPuO6", "space_group": "P-31c", "property": "band gap", "method": {"name": "HSE06, without phonons or spin–orbit coupling, but for the values that name the coupling", "program": "dft", "known_error": "In our three tests on gaps that end in an empty f level, HSE06 without spin–orbit coupling lay 0 to 1.1 eV above the measured optical gap."}, "notes": ["If this gap lies between the filled and the empty d levels of Pt, excitations within that shell can absorb light far below it.", "HSE06's band edges were sought on its k-mesh, at points where the ground state's bands lie at or near their edges, and where its own levels pointed to a narrower gap. So a place that symmetry doesn't fix is usually taken from those bands, and is only rough.", "The change that spin–orbit coupling makes to the gap is from HSE06 made self-consistent with it.", "Coordinates of k are in the reciprocal axes of the conventional cell."], "structure": {"cell": {"a": 5.29, "c": 11.11}, "sites": [["Pb", "2b", 0, 0, 0], ["Pt", "2c", "1/3", "2/3", 0.25], ["Pu", "2d", "2/3", "1/3", 0.25], ["O", "12i", 0.0067, 0.362, 0.1482]], "relaxed_in": "r²SCAN", "starting_structure": "a calculated one from the Alexandria database"}, "values": {"band_gap_eV": 2.87, "gap_type": "indirect", "valence_top_at": "near k = (0.4, 0.2, 0.33)", "conduction_bottom_at": "Γ", "least_direct_gap_eV": 2.92, "least_direct_gap_at": "M", "band_gap_with_spin_orbit_eV": 2.52, "gap_type_with_spin_orbit": "indirect, but nearly direct", "least_direct_gap_with_spin_orbit_eV": 2.54}, "ground_state": {"method": "r²SCAN", "program": "dft", "energy_above_hull_meV_per_atom": 182, "band_gap_eV": 1.1, "band_gap_with_spin_orbit_eV": 1.01, "magnetic_order": "none"}, "notes_on_the_results": {"notes": ["The coupling changes the ground state's gap by at most a third, and on average narrows its direct gaps by under a third of the least one, so the bands are taken not to be inverted by it."]}, "run_times": {"this_property": ["HSE06 single point with band energies, 2 runs (18 atoms): 48 s (48 k-points, bands at 3 k-points) and 73 s (75 k-points, bands at 4 k-points) on 16 vCPUs (AMD EPYC).", "HSE06+SOC single point (18 atoms, 48 k-points): 12 min on 16 vCPUs (Intel Xeon).", "Together these used 3.8 vCPU-hours."]}}